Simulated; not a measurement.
{"formula": "LaNiC2", "space_group": "Amm2", "property": "sound speeds, the Debye temperature, and rough estimates of the thermal conductivity", "method": {"name": "Christoffel's equation for sound, starting from the crystal as relaxed in vdW-DF-cx", "program": "VASP 6.6.1", "run_in": "vdW-DF-cx", "by_quantity": ["Debye temperature, longitudinal speed of sound, transverse speed of sound: vdW-DF-cx, from the elastic constants"], "in_general": "The elastic constants, from strained cells in the ground state's own method, give the speeds and the Debye temperature. Cahill's model gives the conductivity of a glass, and Slack's formula a rough one for the crystal, with no scattering calculated and the anharmonicity guessed from Poisson's ratio. In our test on 51 measured crystals, with r²SCAN's elastic constants, Slack's was typically off by a factor of 2.6, either way. The ground state's own program gives the stresses. Our own scripts fit the elastic constants to them, and apply the published formulas."}, "structure": {"cell": {"a": 3.943, "b": 4.538, "c": 6.079}, "sites": [["La", "2a", 0, 0, 0], ["Ni", "2b", 0.5, 0, 0.3886], ["C", "4e", 0.5, 0.1508, 0.6986]], "relaxed_in": "vdW-DF-cx", "starting_structure": "a calculated one from the Materials Project"}, "values": {"longitudinal_sound_speed_of_a_polycrystal_in_km/s": 6.15, "shear_sound_speed_of_a_polycrystal_in_km/s": 3.5, "Debye_mean_of_the_sound_speeds_in_km/s": 3.86, "highest_sound_speed_in_any_direction_in_km/s": 6.9, "lowest_sound_speed_in_any_direction_in_km/s": 3.11, "acoustic_impedance_of_a_polycrystal_in_MRayl": 41.6, "Debye_temperature_from_the_elastic_constants_in_K": 482, "least_lattice_thermal_conductivity_at_300_K_by_Cahill's_model_in_W/(m_K)": 1.09, "lattice_thermal_conductivity_at_300_K_by_Slack's_formula_in_W/(m_K)": null}, "notes_on_the_results": {"notes": ["Sound, from the elastic constants by VASP's vdW-DF-cx: in a polycrystal 6.15 km/s lengthwise and 3.50 in shear, from a bulk modulus of 146 GPa, a shear modulus of 82.7 GPa and a density of 6.77 g/cm³. Its acoustic impedance is 41.6 MRayl.", "The three waves' speeds in km/s are 5.39, 3.55 and 3.23 along a; 6.78, 4.08 and 3.23 along b; 6.09, 4.08 and 3.55 along c. Over all directions they range from 3.11 to 6.90.", "Debye temperature: 482 K, from a mean speed of 3.86 km/s, which is over the single crystal's directions and weights the slowest waves most.", "Cahill's model gives 1.09 W/(m K) at 300 K for the conductivity that its lattice would have as a glass, which is roughly the least that it could have.", "In vdW-DF-cx it is a metal, whose electrons carry and scatter heat, so Slack's estimate is left out."]}, "run_times": {"this_calculation": ["The learned potential PET-OMat, finite-difference Hessian to precondition DFT's relaxation, 6 runs (4 atoms): 9 to 11 s each on 4 vCPUs (AMD EPYC), summing to 59 s.", "VASP, vdW-DF-cx relaxation in a fixed cell for the elastic constants, 6 runs (4 atoms, 19×19×19 k-mesh): from 40 min to 1.8 h (both of those: 3 steps) on 16 vCPUs (AMD EPYC), summing to 7.1 h.", "Together these used 114 vCPU-hours."]}}